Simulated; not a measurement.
{"formula": "ZrCd", "space_group": "P4/nmm", "property": "Bader charges", "method": {"name": "r²SCAN, with Bader's analysis of the density", "program": "our DFT code", "known_error": "In our tests on over 100 crystals, our DFT code's and VASP's mean charges of an element differed by 0.01 e in the median, and by about 0.3 e at most, in perchlorates, where our DFT code's match a calculation with all the electrons."}, "notes": ["A Bader charge is not an oxidation state: in a salt it's usually smaller, and in an alloy it also counts how the atoms share the space.", "Our own script averages the atoms' charges, and gives any maximum of the density on a bond between two like atoms of a non-metal or metalloid to those atoms.", "Electrons between the atoms, as in an electride, count as an atom's unless the density has a maximum there.", "The remaining notes are on the crystal's structure and ground state.", "A real form can lie above another if it is made at high pressure or temperature. DFT can also misrank two forms, as r²SCAN puts rutile above anatase, and hcp Co above bcc."], "structure": {"origin_choice": 2, "cell": {"a": 3.141, "c": 8.846}, "sites": [["Zr", "2c", 0.25, 0.25, 0.1292], ["Cd", "2c", 0.25, 0.25, 0.617]], "relaxed_in": "r²SCAN", "starting_structure": "a calculated one from the Materials Project"}, "values": {"mean_charges_e": {"Zr": 0.46, "Cd": -0.46}, "mean_basin_volumes_Å3": {"Zr": 20.8, "Cd": 22.9}}, "ground_state": {"method": "r²SCAN", "program": "our DFT code", "energy_above_hull_meV_per_atom": 10, "magnetic_order": "none"}, "notes_on_the_results": {"notes": ["The remaining notes are on the crystal's structure and ground state.", "The crystal lies 10 meV per atom above another structure of this formula, one built by analogy with a form of ZrHg, in space group P4/mmm."]}, "run_times": {"this_property": ["Our DFT code, r²SCAN single point with Bader charges (4 atoms, 2,420 k-points): 17 s on 4 vCPUs (AMD EPYC)."]}}